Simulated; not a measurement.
{"formula": "Na2TlNpS4", "space_group": "P2/m", "property": "magnetic ordering temperature, exchange couplings and magnons", "method": {"name": "r²SCAN linear response, with a classical Monte Carlo", "program": "The DFT code and UppASD 6.0.2", "known_error": "Our tests had too few crystals with such spins to give its error."}, "notes": ["The spins are turned slightly, with all the electrons free to relax, and the energy is mapped on E = −Σ J e·e over pairs of unit vectors, so a positive J favours parallel spins.", "The response is on a k-mesh of 42 points, with 332 empty bands and a smearing of 0.05 eV.", "The Curie–Weiss temperature is much rougher than an ordering temperature, and can have the wrong sign where couplings compete.", "With the same couplings, quantum spins S would have mean-field and Curie–Weiss temperatures (S + 1)/S times as large as these classical ones.", "An element's sites are numbered as they come in the structure.", "The remaining notes are on the crystal's structure and ground state.", "A partly filled 5f shell has several states in r²SCAN, and a calculation can end in one that is up to 0.1 eV per atom above the lowest, with another gap and another ranking of the magnetic orders.", "The ground state's moments on neptunium are the spins alone, without the orbital moments that spin–orbit coupling brings. The real moments on neptunium, and their order, may be quite different, or they may vanish.", "r²SCAN puts the filled 5f levels of neptunium too high and the empty ones too low, so the real gap may be much wider than r²SCAN's.", "r²SCAN can choose the wrong magnetic order, or give one to a crystal that really has none."], "caution": "Some of these results are doubtful; see the notes after them.", "structure": {"cell": {"a": 6.916, "b": 4.058, "c": 7.423, "beta": 110.64}, "sites": [["Na", "1a", 0, 0, 0], ["Na", "1f", 0, 0.5, 0.5], ["Tl", "1e", 0.5, 0.5, 0], ["Np", "1g", 0.5, 0, 0.5], ["S", "2m", 0.2749, 0, 0.7079], ["S", "2n", 0.267, 0.5, 0.2775]], "relaxed_in": "r²SCAN", "starting_structure": "a calculated one from the Alexandria database"}, "values": {"neel_temperature_K": null}, "ground_state": {"method": "r²SCAN", "program": "dft", "energy_above_hull_meV_per_atom": 96, "magnetic_order": "antiferromagnetic"}, "notes_on_the_results": {"notes": ["Because of the f moments of Np, none of the figures below is given as a value.", "In this calculation it is an insulator, with a gap of 0.22 eV. That is judged on a k-mesh, between whose points so narrow a gap may close. Its spins are Np 2.28 μB, with what they induce around them. The moment on S1 (0.16 μB) counts as induced, and not as a spin. Spin–orbit coupling is left out, and the functional describes the f moments of Np badly, so what follows may be far from the truth.", "The chief couplings in meV, each with the first atom's number of such neighbours and how their spins lie: Np–Np −2.6 (2 at 4.06 Å, parallel), −9.3 (2 at 7.42 Å, opposed), +2.1 (2 at 8.12 Å, parallel), +0.24 (1 at 8.17 Å, parallel), +0.12 (1 at 8.17 Å, opposed), −5.2 (4 at 8.46 Å, opposed), −0.25 (2 at 9.12 Å, parallel), −0.14 (2 at 9.12 Å, opposed).", "All of one atom's couplings add up to: Np +35.7 meV. In such a sum each counts as positive where it favours this order. The model fades them out between 7 and 14 Å, and each sum is of the faded ones, though the chief couplings are given whole. In the model, parallel spins lie 37 meV per spin above this order, with the structure held.", "This order isn't quite stable in the model, but cooling it in UppASD finds nothing that is lower by a thousandth of its energy.", "In a classical Monte Carlo (UppASD) it orders at 82 K, against 139 K in mean field. In one direction its order has next to no stiffness, since its layers or chains are hardly coupled or since couplings cancel, and a lone layer or chain of such spins never quite orders. So the Monte Carlo's figure is only an estimate: the temperature at which the order spreads across the finite sample that was simulated, or across one of its layers. Whether and where the real crystal orders would depend on its anisotropy and on quantum fluctuations, which are left out. The Curie–Weiss temperature is −150 K for these classical spins.", "Magnons, by UppASD's linear spin-wave theory without anisotropy: their band is 36 meV wide, and long waves travel at 35 km/s in the fastest direction. The long waves' speed in the slowest direction couldn't be settled. But the long waves depend too much on distant couplings for that to be given as a value.", "The remaining notes are on the crystal's structure and ground state.", "The ground state's band edges weren't searched for again with spin–orbit coupling, so its gap with that may be too wide."]}, "run_times": {"this_property": ["r²SCAN single point (32 atoms, 24 k-points, spin-polarised, light settings): 59 s on 16 vCPUs (Intel Xeon).", "r²SCAN single point with exchange couplings (32 atoms, 42 k-points, spin-polarised): 12 min on 32 vCPUs (Intel Xeon).", "UppASD, classical Heisenberg Monte Carlo temperature scan with the model's ground state and spin waves (4 spins and 104 couplings per cell, supercells of some thousands of spins): 35 s on 16 vCPUs (Intel Xeon).", "Together these used 6.7 vCPU-hours."]}}